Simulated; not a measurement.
{"formula": "K2YNpO6", "space_group": "Fm-3m", "property": "effective masses", "method": {"name": "r²SCAN without spin–orbit coupling or phonons, as the bare bands' conductivity masses, averaged over each edge's carriers at 300 K", "program": "The DFT code and BoltzTraP2 26.3.1"}, "notes": ["The distance to the next band is the least at one k-point, among the states within 0.1 eV of the edge.", "Values are capped at 50 mₑ. A heavier mass is only rough, and the interpolation's noise can make it far too light.", "In reality an actinide's 5f bands are much changed by spin–orbit coupling and by correlation, which are left out, so the figures for any edge that is made of them are only a rough guide.", "Coordinates of k are in the reciprocal axes of the conventional cell.", "The remaining notes are on the crystal's structure and ground state.", "Where empty 5f levels set the gap, that in r²SCAN can be far narrower than a hybrid functional's, and we haven't tested it against measurement.", "With spin–orbit coupling a gap in r²SCAN is usually too narrow, so it needn't be nearer the real one than the gap without."], "caution": "Some of these results are doubtful; see the notes after them.", "structure": {"cell": {"a": 8.521}, "sites": [["K", "8c", 0.25, 0.25, 0.25], ["Y", "4a", 0, 0, 0], ["Np", "4b", 0.5, 0.5, 0.5], ["O", "24e", 0.2636, 0, 0]], "relaxed_in": "r²SCAN", "starting_structure": "a calculated one from the Alexandria database"}, "values": {"electron_mass_mₑ": "over 50", "electron_density_of_states_mass_mₑ": "over 50", "conduction_bottom_at": "Γ", "distance_to_the_next_conduction_band_eV": 0.81, "hole_mass_mₑ": 2.7, "hole_density_of_states_mass_mₑ": 24, "effective_density_of_valence_states_at_300_K_per_cm3": 3e+21, "valence_top_at": "near k = (0.5, 0.45, 0)", "distance_to_the_next_valence_band_eV": 0.0}, "ground_state": {"method": "r²SCAN", "program": "dft", "energy_above_hull_meV_per_atom": 10, "magnetic_order": "none"}, "notes_on_the_results": {"notes": ["The conduction band comes within 0.02 eV of its bottom at a point near k = (0.5, 0.45, 0) too.", "Electrons, whose edge lies at Γ: 2300 mₑ in all directions. Their band comes within 0.02 eV of that edge at a point near k = (0.5, 0.45, 0), where the gap counts as direct. Their density-of-states mass, with all bands and valleys, is 51 mₑ. At the edge's own wavevector, the next band lies 1.08 eV higher. Among the states within 0.1 eV of the edge, that vertical distance falls to about 0.81 eV.", "HSE06 puts the valence top at Γ, so the holes' masses may differ from these.", "With spin–orbit coupling the conduction bottom is at L, so the electrons' masses may differ from these.", "The gap of these bands, 1.42 eV, is well under HSE06's with spin–orbit coupling, 2.75, so their edges may be other states than the real ones, or have other shapes."], "on_the_method": {"known_error": "We have no test on bands as narrow as its electrons', whose masses depend strongly on the functional, and whose real carriers often hop as small polarons."}}, "run_times": {"this_property": ["r²SCAN single point with band energies, 4 runs (10 atoms, 4×4×4 k-mesh): from 4 s (bands at 1 k-point) to 13 s (bands at 120 k-points) on 4 vCPUs, summing to 33 s.", "r²SCAN single point with band energies, 3 runs (10 atoms, 4×4×4 k-mesh): from 7 s (bands at 253 k-points) to 12 s (bands at 320 k-points) on 16 vCPUs (Intel Xeon), summing to 27 s.", "BoltzTraP2, band interpolation and Boltzmann transport (10 atoms, 7 bands, 441 irreducible k-points): 12 s on 4 vCPUs (AMD EPYC).", "Together these used 10 vCPU-minutes."]}}